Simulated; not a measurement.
{"formula": "Pd2TiSn", "space_group": "Fm-3m", "property": "Mössbauer parameters", "of": {"nucleus": "119Sn"}, "method": {"name": "r²SCAN", "program": "dft", "known_error": "In our tests its isomer shifts missed 27 measured ones by 0.12 mm/s on average, and its splittings were typically a quarter off, and too large for tin(II)."}, "notes": ["The parameters are for atoms at rest.", "The isomer shift is against CaSnO₃ or SnO₂, from the density at the nucleus by a straight line that is fitted to measured shifts. How well it ranks similar crystals hasn't been tested.", "The values leave out spin–orbit coupling."], "structure": {"cell": {"a": 6.418}, "sites": [["Pd", "8c", 0.25, 0.25, 0.25], ["Ti", "4a", 0, 0, 0], ["Sn", "4b", 0.5, 0.5, 0.5]], "relaxed_in": "r²SCAN", "starting_structure": "a calculated one from the Materials Cloud three-dimensional crystals database, as copied in the data set Massive Atomic Diversity"}, "values": {"sites": {"Sn": {"isomer_shift_mm_per_s": 1.31, "quadrupole_splitting_mm_per_s": 0}}}, "ground_state": {"method": "r²SCAN", "program": "dft", "energy_above_hull_meV_per_atom": 25, "magnetic_order": "none"}, "notes_on_the_results": {"notes": ["By Löwdin's projections, Sn's valence shell holds 1.34 s and 3.18 p electrons. These counts move charge from anions to cations, so they compare only between sites with like neighbours, and to about 0.03 electron. In a few test crystals an s electron was worth about +3.6 mm/s of shift, and a p electron −0.4."]}, "run_times": {"this_property": ["r²SCAN single point with electric field gradients, 2 runs (4 atoms): 10 s (18×18×18 k-mesh) and 21 s (25×25×25 k-mesh) on 4 vCPUs (Intel Xeon).", "r²SCAN single point (4 atoms, 15×15×15 k-mesh): 9 s on 4 vCPUs (Intel Xeon).", "Together these used 2.7 vCPU-minutes."]}}